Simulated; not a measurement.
{"material": "amorphous Al₅₆B₂₂Y₂₂ oxide", "nominal_atomic_percent": {"Al": 22.4, "B": 8.8, "O": 60.0, "Y": 8.8}, "how_its_cells_were_made": "The learned potential PET-MAD-S 1.6 cooled 6 melts of about 100 atoms (starting temperature 3800 to 4200 K) at 100 to 120 K/ps, with its pressure corrected to DFT's, to 45% of their starting temperature, and then to 300 K in a few ps. VASP, in r²SCAN+rVV10 without spin, then relaxed each glass's atoms and volume at 0 K. Springs kept the hot anions from pairing. So fast a quench leaves more disorder than a real glass has, and the composition may really crystallise or unmix.", "cell": "Number 6 of 6. One cell's values scatter about the glass's.", "atoms_in_the_cell": {"Al": 22, "B": 9, "O": 60, "Y": 9}, "structure": {"method": "A learned potential's quench, last relaxed in r²SCAN+rVV10 by our DFT code.", "cubic_cell_side_angstrom": 10.445, "positions_angstrom": {"Al": [[9.31, 1.31, 6.88], [6.35, 1.34, 8.2], [3.36, 0.09, 4.37], [1.59, 6.32, 3.34], [2.26, 4.51, 5.92], [5.07, 5.96, 6.54], [8.32, 6.21, 7.88], [7.46, 3.79, 2.7], [0.5, 6.62, 6.25], [10.29, 8.84, 4.56], [0.47, 1.39, 4.22], [9.62, 5.44, 1.73], [4.82, 7.26, 3.48], [5.18, 9.16, 6.57], [7.58, 9.74, 5.67], [8.19, 9.43, 8.49], [0.89, 9.03, 2.01], [0.78, 5.16, 8.75], [10.1, 7.7, 10.23], [7.22, 7.42, 1.18], [7.25, 3.73, 6.95], [3.95, 9.35, 10.22]], "B": [[2.95, 0.93, 9.83], [5.98, 4.9, 0.51], [2.27, 3.13, 3.16], [3.48, 9.1, 2.45], [0.96, 2.66, 7.77], [4.3, 7.07, 8.46], [6.69, 10.22, 0.16], [9.97, 10.44, 10.43], [8.17, 2.13, 4.58]], "O": [[6.43, 7.38, 2.76], [8.35, 2.3, 3.12], [0.49, 1.35, 7.56], [3.78, 10.03, 6.05], [7.5, 3.24, 5.19], [7.76, 7.78, 8.39], [7.52, 0.79, 4.72], [10.02, 9.96, 1.28], [5.56, 2.23, 9.51], [2.94, 3.34, 2.0], [5.78, 3.63, 3.07], [10.27, 10.33, 3.65], [7.45, 9.11, 0.81], [10.05, 6.45, 8.97], [8.01, 2.14, 7.66], [3.96, 4.6, 6.34], [4.69, 4.46, 0.33], [6.34, 8.54, 5.45], [1.2, 7.94, 0.62], [3.65, 7.69, 9.46], [1.81, 0.68, 5.09], [6.96, 3.94, 0.9], [3.28, 6.52, 2.9], [6.8, 5.51, 6.61], [3.89, 8.48, 1.34], [6.25, 6.21, 0.37], [3.5, 0.6, 0.57], [9.58, 1.98, 5.26], [2.87, 10.26, 8.98], [5.58, 9.73, 9.9], [1.29, 5.71, 4.93], [1.55, 5.69, 7.29], [0.76, 8.38, 6.03], [9.23, 6.34, 6.32], [9.81, 9.39, 9.47], [8.57, 8.66, 4.49], [9.63, 4.04, 0.68], [10.09, 1.32, 10.25], [4.33, 1.33, 3.67], [1.03, 2.48, 2.99], [4.69, 5.78, 8.43], [4.53, 7.66, 7.22], [0.63, 7.84, 3.33], [4.18, 8.96, 3.64], [5.67, 2.76, 7.09], [2.03, 4.83, 9.9], [5.23, 6.28, 4.82], [0.92, 5.42, 2.03], [8.9, 10.04, 6.91], [8.99, 6.97, 1.02], [8.02, 4.53, 8.43], [7.57, 0.38, 9.45], [2.53, 2.18, 9.52], [2.35, 9.85, 2.63], [2.68, 3.55, 4.39], [6.63, 0.82, 1.21], [2.02, 3.1, 7.05], [6.35, 10.31, 7.2], [8.44, 5.22, 3.04], [0.17, 3.48, 8.54]], "Y": [[7.5, 6.63, 4.69], [3.13, 6.22, 0.7], [4.95, 3.01, 4.89], [8.34, 2.86, 9.86], [8.12, 10.44, 2.62], [1.83, 10.08, 7.02], [4.93, 2.3, 1.42], [1.13, 3.07, 0.67], [4.07, 3.63, 8.59]]}}, "density": {"method": "The volume that VASP's r²SCAN+rVV10 gave after the learned potential's quench.", "known_error": "It was 4% from the measured density (root mean square) in 45 oxide glasses and dense films.", "g_per_cm3": 3.57}, "thermal_conductivity": {"method": "Calculated by the harmonic theory of Allen and Feldman, in r²SCAN+rVV10 without spin, by our plane-wave PAW DFT code. That relaxed the cell's atoms again at its volume, to 0.003 eV/Å, and found its force constants by perturbation theory, at 500 eV and Γ. They were interpolated to 4×4×4 wavevectors, with the long-ranged forces of the Born charges. A mode's diffusivity sums its couplings to the others by the heat flux, and we gave that sum's delta function a Gaussian's standard deviation of 1.5 meV, which is four spacings of the lower half of the modes. The modes have Bose–Einstein statistics, and the structure is frozen at every temperature. Anharmonicity, the long free paths of sound waves, any electrons' heat and a film's interfaces are left out.", "known_error": "It usually reads low, and it failed its check on films. For about 55 bulk oxide glasses at room temperature, it gave a median 0.8 of the measured value, and 0.65 to 1.1 for eight in ten. About a quarter of those were measured as diffusivities, which we multiplied by our own heat capacities. For 19 oxide and nitride films the median was 0.8 too, but that range was 0.5 to 1.6, and it predicted the changes between one laboratory's films no better than assuming none. In–Zn and In–Ga–Zn oxides read 0.45 to 0.75, and no oxide of Hf or Zr could be checked. Other temperatures are nearly unchecked, and the cold values can be much lower still, as Si₃N₄'s was at 100 K.", "at_300_k_w_per_m_k": 0.99, "along_x_y_and_z_at_300_k_w_per_m_k": [0.91, 0.987, 1.07], "by_temperature_w_per_m_k": {"100 K": 0.463, "150 K": 0.664, "200 K": 0.809, "250 K": 0.914, "300 K": 0.99, "400 K": 1.09, "500 K": 1.15, "600 K": 1.18}}, "dielectric_response": {"method": "Perturbation theory in r²SCAN+rVV10 by our DFT code, on a shifted 2×2×2 mesh, with the ions' part from the harmonic modes at Γ. One soft mode can dominate that part in a cell.", "known_error": "These weren't themselves checked against measurements. In 356 oxide cells both constants were a median 2% above those of a method in VASP, whose static constant erred by about 25% against measured oxides. That one was 1.6 to 1.8 times too high for five of nine films with much La or Zr, and only 0.4 to 0.6 of the four highest measured constants, those of Nb₂O₅, SrTa₂O₆, LaLuO₃ and a bismuth borate.", "electronic_dielectric_constant": 3.0, "static_dielectric_constant": 10.7, "mean_born_charges_e": {"Al": 2.76, "B": 2.21, "O": -1.89, "Y": 3.63}}, "run_times": ["r²SCAN+rVV10 relaxation, perturbation theory with a field and Allen–Feldman sums in our DFT code (100 atoms): 379 s on 16 vCPUs (AMD EPYC)."]}